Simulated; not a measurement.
{"material": "amorphous SiO₂/largely crystalline HfO₂ with an oxide layer of 75% Mg and 25% Sc", "family": "dipole layers between amorphous silica and largely crystalline hafnia", "design": {"dopant": "Mg", "codopant": "Sc", "share": 25}, "added_cations_1e14_per_cm2": {"Mg": 5.44, "Sc": 1.81}, "method": "Learned potentials made this structure. NEP89 quenched the two films, and PET-MAD relaxed them, and then, with every mass set to 25 u, melted the middle of the stack at 5000 K, held it at 3200 K for 4.5 ps, cooled it to 1400 K in 9 ps and then to 100 K, and relaxed it. r²SCAN at 500 eV (PAW, Γ point, dipole correction) then relaxed it for up to 12 steps, towards 0.12 eV/Å. Atoms tagged 0 stayed where the potentials put them, and those tagged 2 moved as one body. The undoped stacks' and crystalline oxides' values were calculated beforehand in the DFT code, with the same PAW files. A threshold shift is the vacuum step of a blank, which is the same stack with a layer of HfO₂, less this stack's.", "check_against_measurements": "This method missed its check: for six elements, differences between mean shifts were 0.32 V off, where 0.25 was allowed and predicting no change gives 0.44. That supports a large change's direction, and not its size. The other quantities are unchecked. Measured with Sc alone, in other stacks: −0.05 V for a whole film of its oxide, with fixed charge taken out (Adachi et al., ECS Transactions 11(4), 157, 2007).", "limits": "There is no silicon channel, gate metal or fixed charge, and the layer was put at the interface by hand. The potentials have no explicit long-range electrostatics. PET-MAD's energies favour large dipoles more than r²SCAN's do, so it probably exaggerates differences between layers. The slab's free faces can set its gap. The melt's height is fixed by an assumed volume for each oxide, which the added thickness mostly repeats.", "note": "This is one small glass. Its step scatters from glass to glass by 0.6 to 1.2 V, depending on the layer, so only the mean of many is a prediction. A state's shares are as the DFT code divides it among the atoms, and another division would give other shares.", "zero_of_the_shifts": "The blank only adds HfO₂ to HfO₂, which should shift nothing, yet its vacuum step lies 0.26 ± 0.05 V from that of the stack with no layer, for an unknown cause. So the zero of these shifts is unsure by about that much, and those from the blank were mostly more negative than the measured ones.", "threshold_shift_of_all_cells_V": {"mean": -0.385, "standard_error": 0.079, "cells": 128, "mean_from_the_stack_with_no_layer": -0.121}, "r2SCAN": {"vacuum_step_hafnia_less_silica_eV": 0.216, "slab_gap_eV": 3.653, "highest_filled_state_shares": {"O": 0.96, "Si": 0.0, "Hf": 0.04, "Mg": 0.0, "Sc": 0.0}, "lowest_empty_state_shares": {"O": 0.64, "Si": 0.15, "Hf": 0.09, "Mg": 0.07, "Sc": 0.06}, "threshold_shift_V": -1.71, "largest_force_left_eV_per_angstrom": 0.069, "dopants": {"Mg": {"effective_coordination_number": 4.22, "oxygen_bond_angstrom": 2.027, "share_of_its_oxygens_on_Si": 0.54, "share_of_its_oxygens_on_Hf": 0.58}, "Sc": {"effective_coordination_number": 4.63, "oxygen_bond_angstrom": 2.092, "share_of_its_oxygens_on_Si": 0.22, "share_of_its_oxygens_on_Hf": 0.78}}, "Si_O_Si_bridges": 42, "oxygens_on_one_Si": 12, "O_O_bonds": 0}, "HSE06_on_that_structure": {"vacuum_step_hafnia_less_silica_eV": 0.209, "slab_gap_eV": 4.609}, "structure_from_the_learned_potentials": {"cell_angstrom": [10.5, 10.5, 28.0], "elements": "O Si Si O O Si Si O O Si O O Si O O O O O Si O O O O O O O O O Si O O Si O O O Si Si O O O Si O O O Si O O Si O O Si Si Si O Si O O O O Si O O Si Si Si O Si Si O O O O Hf Hf O Hf Hf O O O Hf Hf O O O O O O O O O O Hf O O O Hf Hf Hf O O O O O O Hf O Hf O O O O O O O O O Hf Hf Hf O O O Hf O O O Hf O O Hf Hf Hf O O Hf O O Hf O O Hf O Hf Mg O Mg Mg O O O Mg O O Mg O Sc O Mg Sc O", "tags": "10001011111010010011000010101010111011110000100001011100011010100010011012111211221212221212222112122111222112121122222121111112121121222211112211111111111111111", "positions_angstrom": [[10.242, 0.2, 9.71], [2.773, 7.508, 5.97], [5.548, 6.995, 6.774], [3.584, 1.217, 7.715], [2.6, 0.878, 10.305], [3.217, 6.475, 8.48], [9.756, 5.542, 10.504], [0.557, 1.701, 18.243], [4.939, 0.024, 9.715], [5.104, 9.468, 10.97], [8.463, 2.526, 8.877], [2.497, 7.604, 7.569], [1.444, 10.09, 15.311], [8.548, 8.969, 5.812], [0.393, 4.509, 6.548], [0.302, 7.865, 12.773], [6.854, 7.806, 7.286], [10.115, 5.268, 8.911], [3.837, 1.194, 9.308], [5.606, 7.892, 10.619], [9.142, 8.653, 8.382], [6.147, 5.694, 6.012], [2.276, 0.732, 5.582], [8.913, 0.657, 7.349], [0.048, 9.964, 14.416], [10.33, 0.14, 5.205], [1.246, 10.335, 12.213], [8.212, 4.478, 7.256], [0.078, 9.429, 12.874], [4.796, 1.503, 5.432], [3.656, 1.028, 12.833], [2.027, 4.667, 6.502], [3.195, 6.718, 10.118], [9.158, 9.787, 11.973], [6.571, 3.076, 10.398], [0.05, 9.358, 8.802], [5.405, 3.768, 9.492], [3.569, 9.259, 11.534], [6.2, 9.92, 12.052], [4.453, 6.413, 12.478], [6.69, 4.342, 6.713], [7.545, 0.778, 5.088], [4.416, 7.71, 5.818], [2.776, 3.269, 6.092], [9.017, 0.32, 10.714], [5.593, 3.934, 7.855], [2.401, 5.958, 5.534], [9.656, 5.201, 7.364], [9.346, 6.672, 6.753], [8.812, 1.805, 11.342], [8.824, 0.057, 5.817], [2.754, 0.18, 11.778], [1.069, 4.491, 12.847], [0.832, 8.343, 9.737], [1.202, 10.078, 5.91], [2.55, 5.073, 7.99], [4.798, 6.534, 8.134], [8.892, 6.756, 11.076], [4.206, 2.733, 9.687], [6.364, 1.635, 5.846], [8.909, 4.221, 10.977], [6.475, 1.238, 7.428], [8.158, 2.97, 10.38], [3.366, 1.736, 6.199], [7.773, 1.135, 8.411], [0.888, 9.844, 7.5], [4.676, 6.534, 10.913], [8.456, 7.984, 7.078], [6.737, 3.186, 5.6], [4.712, 3.346, 14.323], [7.681, 0.178, 9.74], [1.851, 8.677, 5.316], [4.654, 3.521, 18.818], [4.487, 2.218, 22.486], [1.02, 4.631, 17.037], [6.42, 5.685, 17.328], [9.83, 5.844, 17.465], [2.736, 1.07, 22.91], [7.857, 7.818, 13.599], [5.711, 9.548, 14.954], [2.734, 10.136, 21.382], [6.239, 10.134, 21.381], [2.654, 4.286, 13.118], [4.487, 3.471, 20.904], [2.658, 9.172, 14.753], [6.239, 8.761, 22.851], [9.737, 8.76, 22.862], [7.998, 8.723, 20.899], [7.645, 4.297, 16.662], [2.734, 6.322, 22.911], [5.948, 7.564, 16.619], [4.487, 0.747, 21.095], [9.734, 4.88, 21.387], [7.986, 5.999, 21.091], [6.238, 1.069, 22.909], [7.762, 9.749, 16.959], [2.204, 0.801, 17.68], [4.486, 7.469, 22.483], [4.202, 5.311, 14.144], [0.978, 8.723, 20.899], [7.989, 3.473, 20.902], [9.719, 9.622, 19.224], [6.162, 1.663, 15.681], [6.24, 9.752, 19.138], [0.986, 0.75, 21.093], [2.733, 4.882, 21.389], [4.485, 5.996, 21.096], [6.76, 3.56, 14.929], [6.104, 4.947, 19.201], [6.238, 3.511, 22.857], [4.235, 10.2, 17.155], [7.989, 0.75, 21.09], [0.817, 7.024, 17.939], [8.325, 4.522, 13.842], [0.985, 3.472, 20.907], [2.732, 8.762, 22.85], [6.236, 6.321, 22.909], [7.989, 2.217, 22.484], [6.236, 4.883, 21.386], [4.147, 8.482, 15.931], [4.488, 8.721, 20.899], [2.706, 4.865, 19.224], [2.583, 10.053, 19.24], [6.098, 0.492, 17.243], [0.464, 3.016, 12.916], [2.976, 2.564, 18.189], [9.053, 6.791, 15.731], [7.988, 7.469, 22.482], [0.515, 5.487, 13.967], [9.732, 3.509, 22.86], [8.037, 8.8, 18.779], [1.037, 3.496, 18.782], [0.983, 7.47, 22.483], [9.907, 4.697, 19.137], [9.733, 6.317, 22.911], [9.737, 10.131, 21.384], [9.736, 1.066, 22.912], [0.984, 5.997, 21.095], [2.645, 5.962, 17.442], [5.82, 2.015, 18.429], [2.034, 1.137, 15.478], [9.214, 6.316, 13.841], [2.736, 3.512, 22.862], [0.986, 2.216, 22.489], [4.31, 9.069, 18.97], [1.176, 9.684, 16.862], [9.054, 2.854, 13.062], [0.975, 8.799, 18.811], [5.992, 5.478, 15.01], [4.483, 4.851, 17.231], [3.302, 6.512, 15.48], [2.841, 2.404, 14.006], [8.117, 6.867, 18.197], [5.26, 5.18, 10.265], [1.462, 7.377, 11.204], [7.272, 2.099, 13.512], [7.372, 8.373, 15.463], [3.516, 7.722, 17.795], [7.637, 8.249, 11.754], [5.779, 0.787, 13.744], [0.708, 5.376, 11.36]]}, "structure_after_r2SCAN": {"cell_angstrom": [10.5, 10.5, 28.0], "elements": "O Si Si O O Si Si O O Si O O Si O O O O O Si O O O O O O O O O Si O O Si O O O Si Si O O O Si O O O Si O O Si O O Si Si Si O Si O O O O Si O O Si Si Si O Si Si O O O O Hf Hf O Hf Hf O O O Hf Hf O O O O O O O O O O Hf O O O Hf Hf Hf O O O O O O Hf O Hf O O O O O O O O O Hf Hf Hf O O O Hf O O O Hf O O Hf Hf Hf O O Hf O O Hf O O Hf O Hf Mg O Mg Mg O O O Mg O O Mg O Sc O Mg Sc O", "tags": "10001011111010010011000010101010111011110000100001011100011010100010011012111211221212221212222112122111222112121122222121111112121121222211112211111111111111111", "positions_angstrom": [[10.196, 0.212, 9.68], [2.773, 7.508, 5.97], [5.548, 6.995, 6.774], [3.584, 1.217, 7.715], [2.495, 0.902, 10.256], [3.217, 6.475, 8.48], [9.672, 5.589, 10.47], [0.107, 1.905, 18.074], [4.83, 0.002, 9.683], [4.972, 9.485, 10.967], [8.459, 2.522, 8.881], [2.497, 7.604, 7.569], [1.105, 10.253, 15.201], [8.548, 8.969, 5.812], [0.393, 4.509, 6.548], [0.138, 7.907, 12.759], [6.854, 7.806, 7.286], [10.115, 5.268, 8.911], [3.77, 1.206, 9.31], [5.496, 7.906, 10.636], [9.142, 8.653, 8.382], [6.147, 5.694, 6.012], [2.276, 0.732, 5.582], [8.913, 0.657, 7.349], [-0.267, 10.125, 14.281], [10.33, 0.14, 5.205], [1.086, 10.355, 12.132], [8.212, 4.478, 7.256], [-0.095, 9.47, 12.809], [4.796, 1.503, 5.432], [3.462, 1.101, 12.778], [2.027, 4.667, 6.502], [3.139, 6.718, 10.103], [9.02, 9.779, 11.885], [6.533, 3.072, 10.364], [0.05, 9.358, 8.802], [5.361, 3.774, 9.492], [3.436, 9.292, 11.528], [6.066, 10.001, 12.003], [4.288, 6.426, 12.474], [6.69, 4.342, 6.713], [7.545, 0.778, 5.088], [4.416, 7.71, 5.818], [2.776, 3.269, 6.092], [8.965, 0.349, 10.675], [5.593, 3.934, 7.855], [2.401, 5.958, 5.534], [9.656, 5.201, 7.364], [9.346, 6.672, 6.753], [8.765, 1.82, 11.334], [8.824, 0.057, 5.817], [2.599, 0.21, 11.736], [0.861, 4.564, 12.83], [0.827, 8.355, 9.744], [1.202, 10.078, 5.91], [2.55, 5.073, 7.99], [4.798, 6.534, 8.134], [8.766, 6.801, 10.967], [4.157, 2.742, 9.688], [6.364, 1.635, 5.846], [8.832, 4.268, 10.943], [6.475, 1.238, 7.428], [8.122, 2.987, 10.372], [3.366, 1.736, 6.199], [7.773, 1.135, 8.411], [0.888, 9.844, 7.5], [4.589, 6.53, 10.927], [8.456, 7.984, 7.078], [6.737, 3.186, 5.6], [4.474, 3.418, 14.28], [7.63, 0.177, 9.716], [1.851, 8.677, 5.316], [4.19, 3.728, 18.687], [4.011, 2.433, 22.348], [0.602, 4.831, 16.914], [6.058, 5.812, 17.202], [9.452, 6.039, 17.385], [2.26, 1.285, 22.773], [7.599, 7.872, 13.464], [5.35, 9.628, 14.769], [2.258, 10.351, 21.245], [5.763, 10.349, 21.244], [2.44, 4.386, 13.108], [4.01, 3.686, 20.767], [2.29, 9.323, 14.622], [5.762, 8.976, 22.714], [9.261, 8.976, 22.725], [7.521, 8.938, 20.762], [7.29, 4.386, 16.607], [2.258, 6.538, 22.774], [5.559, 7.674, 16.451], [4.011, 0.962, 20.958], [9.258, 5.096, 21.25], [7.51, 6.214, 20.954], [5.761, 1.284, 22.772], [7.323, 9.859, 16.829], [1.764, 1.013, 17.551], [4.01, 7.684, 22.345], [3.944, 5.391, 14.173], [0.502, 8.938, 20.762], [7.513, 3.688, 20.765], [9.242, 9.806, 19.066], [5.954, 1.73, 15.547], [5.79, 9.954, 19.006], [0.509, 0.965, 20.956], [2.257, 5.097, 21.252], [4.009, 6.211, 20.959], [6.516, 3.642, 14.847], [5.631, 5.155, 19.06], [5.762, 3.726, 22.72], [3.854, 10.376, 16.996], [7.512, 0.965, 20.953], [0.427, 7.233, 17.834], [8.106, 4.581, 13.792], [0.509, 3.687, 20.769], [2.256, 8.977, 22.713], [5.76, 6.536, 22.772], [7.512, 2.432, 22.347], [5.76, 5.098, 21.249], [3.79, 8.638, 15.799], [4.011, 8.936, 20.762], [2.276, 5.074, 19.074], [2.132, 10.266, 19.094], [5.699, 0.661, 17.166], [0.29, 3.075, 12.88], [2.516, 2.76, 18.088], [8.707, 6.922, 15.63], [7.512, 7.684, 22.345], [0.241, 5.54, 13.926], [9.256, 3.724, 22.723], [7.578, 8.957, 18.662], [0.596, 3.686, 18.661], [0.507, 7.685, 22.346], [9.468, 4.888, 19.016], [9.257, 6.532, 22.774], [9.26, 10.346, 21.247], [9.26, 1.281, 22.774], [0.508, 6.212, 20.958], [2.236, 6.157, 17.298], [5.345, 2.227, 18.262], [1.694, 1.296, 15.352], [8.946, 6.389, 13.783], [2.26, 3.727, 22.724], [0.509, 2.431, 22.351], [3.851, 9.273, 18.836], [0.774, 9.862, 16.733], [8.888, 2.879, 13.108], [0.514, 9.017, 18.689], [5.762, 5.58, 14.916], [4.062, 4.998, 17.036], [2.948, 6.689, 15.34], [2.606, 2.489, 13.921], [7.69, 7.032, 18.057], [5.202, 5.184, 10.278], [1.39, 7.413, 11.259], [7.058, 2.198, 13.395], [6.997, 8.492, 15.316], [3.13, 7.901, 17.654], [7.508, 8.297, 11.621], [5.557, 0.893, 13.645], [0.6, 5.45, 11.346]]}, "run_times": ["melt and quench of 2 cells with the learned potential PET-MAD, 64 runs (161 atoms): 1,972 to 5,791 s each on 4 vCPUs (AMD EPYC, Intel Xeon).", "r²SCAN relaxation, 128 runs (161 atoms): 85 to 767 s each on 16 vCPUs (AMD EPYC, Intel Xeon).", "HSE06 single point, 4 runs (161 atoms): 411 to 1,130 s each on 16 vCPUs (AMD EPYC, Intel Xeon)."]}